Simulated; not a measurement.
{"formula": "AgSnO(PO4)", "space_group": "C2/c", "property": "point defect", "of": {"defect": "Sn vacancy"}, "method": {"name": "HSE06 supercell at one k-point, with the atoms held where r²SCAN left them after a search in PBEsol, and corrected for its size", "program": "VASP 6.6.1, with our DFT code for the band gap and the permittivities, and pydefect 0.10.1 for the correction", "known_error": "This sort of defect wasn't checked systematically, but donors' levels deeper than 0.1 eV were 0.3 eV from measured ones on average, and anion vacancies' 0.5 eV; it binds localised holes less deeply than our study in r²SCAN, by up to 2 eV in the widest gaps."}, "notes": ["Charges from +2 to −4 were calculated, in a supercell of 80 atoms whose images lie 10.3 Å apart. There, at one mean-value k-point, away from Γ, VASP relaxed 54 defect structures with PBEsol, and then, with r²SCAN, the best at each charge that the defect held. A relaxation stops, often at its first step in the second functional, once it is predicted to gain under 4 meV more in the first or 8 meV in the second, and that gain is counted. One that runs out of steps may have up to 50 meV left. The size correction (after Kumagai and Oba) uses a static permittivity of 8.1 to 11.5 by axis.", "The remaining notes are on the crystal's structure and ground state.", "r²SCAN puts Cu's and Ag's filled d levels too high, so such a compound's gap is typically 0.8 to 1.5 eV too narrow, and can close."], "caution": "Some of these results are doubtful; see the notes after them.", "values": {"host_band_gap_eV": 3.19, "stable_charges": null, "transition_levels": [{"charges": "0/-1", "above_valence_band_eV": null, "below_conduction_band_eV": null}, {"charges": "-1/-2", "above_valence_band_eV": null, "below_conduction_band_eV": null}, {"charges": "-2/-3", "above_valence_band_eV": 1.83, "below_conduction_band_eV": 1.36}]}, "structure": {"cell": {"a": 6.944, "b": 8.795, "c": 7.253, "beta": 116.1}, "sites": [["Ag", "4e", 0, 0.3363, 0.25], ["Sn", "4a", 0, 0, 0], ["P", "4e", 0, 0.6818, 0.25], ["O", "4e", 0, 0.0827, 0.25], ["O", "8f", 0.0905, 0.2173, 0.6317], ["O", "8f", 0.1779, 0.4233, 0.9006]], "relaxed_in": "r²SCAN", "starting_structure": "a calculated one from the Alexandria database"}, "ground_state": {"method": "r²SCAN", "program": "our DFT code", "energy_above_hull_meV_per_atom": 30, "magnetic_order": "none"}, "notes_on_the_results": {"notes": ["VASP then ran HSE06 on four of the defect's structures and on the perfect cell, with the atoms held. Those are the states that were stable in r²SCAN or might become so, and the hybrid hasn't tested any other charge. The valence-band top is the perfect cell's highest level, moved by r²SCAN's step from its k-point to the true top, and the gap of 3.2 eV is HSE06's by our DFT code. These values leave out spin–orbit coupling, which narrows the ground state's gap by 0.06 eV.", "As the Fermi level rises through the gap, the defect's charge seems to go from 0 to −1, then −2, then −3. (0/−1) isn't settled: at a charge of 0, a further hole may well be held like the one before it, but this method can't show by how much. (−1/−2) isn't settled: at a charge of −1, its hole might trap itself in so polar a crystal, and no distortion that would trap it was calculated. (−2/−3) lies 1.83 eV above the valence-band top and 1.36 eV below the conduction-band bottom. It isn't known whether the defect can turn positive.", "Counting from the valence-band top, the study from r²SCAN's energies, in the same gap, has (0/−1) not settled; (−1/−2) not settled; (−2/−3) unsettled at 2.30 eV. That study's energy at a charge of −3 isn't plain r²SCAN's, whose self-interaction tends to spread a carrier. The trapped hole's energy is taken from its orbital, as calculated in the same structure without that carrier. Not all of that study's levels are settled.", "At a charge of −3, with one unpaired electron and 56% of the atoms' spin on one Ag, one Ag atom nearby moves 3.3 Å, into the empty site, and then has 5 O at 2.08 to 2.42 Å. At a charge of −2, one Ag atom nearby moves 3.3 Å, into the empty site, and then has 5 O at 1.98 to 2.40 Å.", "At a charge of −3, HSE06 leaves a force of 0.9 eV/Å, net of any in the perfect cell, on an atom, so that state might gain up to some tenths of an eV by relaxing. With self-interaction taken out, the study in r²SCAN traps a hole 3.53 eV from the valence-band top, at a charge of −3. Methods can differ by half an eV or more on such a carrier, even on one structure.", "At a charge of −2 or above, the vacancy's holes can bond the anions around it in many ways. So further starting structures brought those anions together, or moved one towards the empty site. The most promising new structures, if any, were also relaxed in r²SCAN, and count where it finds them clearly lower. A still lower one isn't ruled out. Not every starting structure settled in the search for a distortion that traps a hole at a charge of −4, so a lower state at a charge of −3 may have been missed.", "At a charge of −3 and −2 it has in effect become Ag on Sn's site beside a vacancy of Ag. No barrier to that change was calculated, so a plain vacancy may persist, with other levels. Only the nearest neighbours are listed, so longer bonds may be left out.", "The study in r²SCAN has these doubts, which the hybrid hasn't tested. With the Fermi level at the valence-band top, Ag on Sn's site and a distant vacancy of Ag together cost 1.5 eV less, so there this vacancy may turn into such a pair.", "HSE06 often makes so wide a gap too narrow, by a few tenths of an eV or, in the widest, by over 2 eV, so levels may lie further from one edge or both than is given, and one just inside the true gap may be missed."]}, "run_times": {"this_property": ["Our DFT code, r²SCAN single point (16 atoms, 48 k-points): 16 s on 4 vCPUs (Intel Xeon).", "Our DFT code, HSE06 single point with band energies (16 atoms, 48 k-points, bands at 2 k-points): 29 s on 16 vCPUs (AMD EPYC).", "Our DFT code, r²SCAN single point with band energies (16 atoms, 100 k-points, bands at 4 k-points): 20 s on 4 vCPUs (Intel Xeon).", "Our DFT code, r²SCAN DFPT Γ-point phonons, permittivity and Born charges with their ground state (16 atoms, 84 k-points, further k-points of its own for the field's response): 1.9 min on 16 vCPUs (Intel Xeon).", "pydefect, finite-size charge corrections, 58 runs: 2 to 4 s each on 4 vCPUs, summing to 2.3 min.", "Its runs, timed or not, include those on the perfect crystal, and the semilocal search for the defect's structures."]}}